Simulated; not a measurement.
{"formula": "HfBi", "space_group": "Cmcm", "property": "relaxed structure and formation energy", "method": {"name": "r²SCAN", "program": "dft", "known_error": "On compounds other than oxides and halides in our tests, it missed measured formation enthalpies by 0.06 eV per atom and volumes by 1.6% on average. Its competing phases and elements may have used any of our builds. Put on one zero, their energies agreed within 0.13 meV per atom in nine of ten, but about one magnetic run in fifty ended in another state."}, "notes": ["A learned potential took the relaxation's first steps, and DFT finished it. No distortion of lower symmetry was looked for, except any that an order of spins or orbitals brings, so the crystal may be unstable against one.", "The hull is built from a list of measured and predicted phases of these elements, in the same method. Most of those were relaxed by a learned potential and then loosely by DFT, which in a few left the potential's cell as it was.", "In our tests the cohesive energies of 22 transition metals missed by 0.4 eV per atom on average, and a compound carries its elements' errors in proportion.", "Without spin–orbit coupling, which lowers free atoms of Tl, Pb, Bi and Po, the cohesive energy is too high.", "The states at the Fermi level are averaged over about 0.1 eV.", "A label such as Hf1 counts that element's sites, in the structure's order.", "The formation energy is relative to hcp Hf and rhombohedral Bi.", "The relaxed crystal is itself among the listed phases, one from the Materials Project."], "caution": "Some of these results are doubtful; see the notes after them.", "values": {"formation_energy_eV_per_atom": -0.25, "energy_above_hull_meV_per_atom": 0, "cohesive_energy_eV_per_atom": 4.57, "band_gap_eV": 0.0, "states_at_fermi_level_per_eV_per_atom": 0.49, "unenhanced_sommerfeld_coefficient_mJ_per_K2_per_mol_of_atoms": 1.15, "density_g_per_cm3": 13.06, "volume_Å3_per_atom": 24.63, "magnetic_order": "none", "formation_energy_with_spin_orbit_eV_per_atom": -0.225, "band_gap_with_spin_orbit_eV": 0.0, "states_at_fermi_level_with_spin_orbit_per_eV_per_atom": 0.5, "dimensions_of_bonding": 3, "is_polar": false, "nearest_neighbours_Å": {"Hf–Bi": 2.89}, "neighbours": {"Hf1": "5 Bi (2 at 2.89, 2 at 3.02 and 1 at 3.07 Å) and 4 Hf at 3.34 Å", "Hf2": "7 Bi at 3.02 to 3.23 Å and 3 Hf (2 at 3.34 and 1 at 3.50 Å)", "Bi1": "7 Hf (6 at 3.02 and 1 at 3.07 Å)", "Bi2": "6 Hf at 2.89 to 3.23 Å and 3 Bi (2 at 3.36 and 1 at 3.37 Å)"}, "lowest_mixture_of_other_formulas": [{"formula": "Hf8Bi9", "space_group": "P4/nmm", "share_of_atoms": 0.85, "formation_energy_eV_per_atom": -0.245, "structure_is_by_analogy": true}, {"formula": "Hf2Bi", "space_group": "C2/m", "share_of_atoms": 0.15, "formation_energy_eV_per_atom": -0.212, "structure_is_from": "the Materials Project"}], "energy_above_that_mixture_meV_per_atom": -10}, "structure": {"cell": {"a": 3.823, "b": 10.807, "c": 14.308}, "sites": [["Hf", "4c", 0, 0.1011, 0.25], ["Hf", "8f", 0, 0.4288, 0.11], ["Bi", "4c", 0, 0.8173, 0.25], ["Bi", "8f", 0, 0.141, 0.0501]], "relaxed_in": "r²SCAN", "before_relaxation": {"source": "a calculated one from the Materials Project", "space_group": "Cmcm", "cell": {"a": 3.815, "b": 10.803, "c": 14.307}, "sites": [["Hf", "4c", 0, 0.0998, 0.25], ["Hf", "8f", 0, 0.4286, 0.1102], ["Bi", "4c", 0, 0.816, 0.25], ["Bi", "8f", 0, 0.1411, 0.0501]]}}, "notes_on_the_results": {"notes": ["The values with spin–orbit coupling rest on a further run, with no atom moved. All the others leave it out. In our tests on four compounds of Pb, formation energies lay 0.12 eV per atom below measured enthalpies on average without the coupling, and 0.03 below with it. The coupling's change in the states at the Fermi level is only rough, above all near a band's edge, since its tetrahedra aren't corrected for the bands' curvature.", "Learned potentials relaxed some other structures of this formula and put them higher, and DFT didn't calculate them, so one may still be lower. The nearest is in space group P2_13, and is estimated to lie about 25 meV per atom higher.", "No lower state came from starting with parallel or opposed spins."]}, "run_times": {"relaxation_and_ground_state": ["The learned potential PET-MAD, first guess at the structure, which DFT may not use (12 atoms): 17 s on 4 vCPUs (Intel Xeon).", "r²SCAN single point, 12 runs: from 21 s (12 atoms, 40 k-points, spin-polarised) to 3.7 min (24 atoms, 90 k-points, spin-polarised, light settings) on 4 vCPUs, summing to 12 min.", "r²SCAN relaxation (12 atoms, 180 k-points, 5 steps): 21 s on 16 vCPUs (AMD EPYC).", "r²SCAN single point with band energies (12 atoms, 160 k-points, bands at 169 k-points): 58 s on 4 vCPUs (Intel Xeon 6975P-C).", "r²SCAN single point with density of states (12 atoms, 96 k-points, 768-point k-mesh for the density of states): 34 s on 4 vCPUs (AMD EPYC 9R45).", "r²SCAN+SOC single point with density of states (12 atoms, 96 k-points, 768-point k-mesh for the density of states): 57 s on 16 vCPUs (Intel Xeon Platinum 8488C).", "Together these used 77 vCPU-minutes."]}}